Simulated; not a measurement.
{"formula": "C5H5ClN4", "space_group": "Cmce", "property": "spin–orbit splittings at the band edges", "method": {"name": "r²SCAN with spin–orbit coupling", "program": "dft", "known_error": "In our tests on 11 semiconductors with no atom heavier than tellurium, r²SCAN's split-off energies were typically 5% under the measured ones (in Carrier and Wei, arXiv:cond-mat/0403409), while its gaps are usually too narrow, and its spin splittings have had only one test against measurement (Sakano et al., arXiv:1205.3005)."}, "notes": ["The bands, and so the gap, were made self-consistent with spin–orbit coupling, with no atom moved.", "The crystal has an inversion, which with time reversal keeps every level twofold, so no band's spins are split.", "Coordinates of k are in the reciprocal axes of the conventional cell.", "The remaining notes are on the crystal's structure and ground state.", "In a crystal of molecules, the gap in r²SCAN+rVV10 was typically 35 to 45% narrower than by G₀W₀ in our tests."], "values": {"r²SCAN_gap_without_the_coupling_eV": 2.97, "r²SCAN_gap_with_the_coupling_eV": 2.96, "valence_top_at": "zone-boundary point k = (0, 1, 0)", "conduction_bottom_at": "Γ", "valence_spin_splitting_meV": 0, "valence_spin_splitting_coefficient_α_eV_Å": 0, "conduction_spin_splitting_meV": 0, "conduction_spin_splitting_coefficient_α_eV_Å": 0}, "structure": {"cell": {"a": 6.29, "b": 9.784, "c": 21.352}, "sites": [["C", "8f", 0, 0.0136, 0.1167], ["C", "8f", 0, 0.0293, 0.1805], ["C", "8f", 0, 0.0873, 0.7811], ["C", "8f", 0, 0.2093, 0.4613], ["C", "8f", 0, 0.2243, 0.8644], ["H", "8f", 0, 0.0601, 0.3881], ["H", "8f", 0, 0.0776, 0.7304], ["H", "8f", 0, 0.0951, 0.0824], ["H", "8f", 0, 0.1309, 0.2006], ["H", "8f", 0, 0.1442, 0.5023], ["N", "8f", 0, 0.1157, 0.9049], ["N", "8f", 0, 0.157, 0.9657], ["N", "8f", 0, 0.164, 0.4014], ["N", "8f", 0, 0.2148, 0.803], ["Cl", "8f", 0, 0.1401, 0.6165]], "relaxed_in": "r²SCAN+rVV10", "starting_structure": "a measured one from the Crystallography Open Database"}, "ground_state": {"method": "r²SCAN+rVV10", "program": "dft", "energy_above_hull_meV_per_atom": 263, "magnetic_order": "none"}, "notes_on_the_results": {"notes": ["Without the coupling, neither edge is a threefold level that lies clear of the other bands, so no split-off energy is given."]}, "run_times": {"this_property": ["r²SCAN single point (60 atoms, 16 k-points): 30 s on 4 vCPUs (Intel Xeon).", "r²SCAN single point (60 atoms, 60 k-points): 22 s on 16 vCPUs (Intel Xeon).", "r²SCAN single point with band energies, 2 runs (60 atoms, 16 k-points): 6 s (bands at 13 k-points) and 14 s (bands at 47 k-points) on 16 vCPUs (AMD EPYC).", "r²SCAN+SOC single point with band energies (60 atoms, 16 k-points, with a search for the band edges over many further k-points): 32 s on 16 vCPUs (Intel Xeon).", "Together these used 22 vCPU-minutes."]}}